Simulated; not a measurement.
{"series": "A free film of a compound in the phase antipolar orthorhombic (Pbca) with (100) faces, 6 layers of cations thick, at its crystal's own lattice, with 4 × (H2O taken up) on each face of the cell", "what_changes": "the compound", "about": "These values are gathered from the members' own records, and the series may have further members that aren't given here. A pair of members is compared in the methods that have both. The methods disagree on it if two put it in opposite orders, each by more than any stated margin, and it's otherwise too close to tell if one is within that margin. Signs are counted likewise. A percentage is null where the mean size is within the margin. Agreement between methods doesn't show that they're right.", "quantities": [{"quantity": "the mean surface energy of its two faces, against free H2O at 0 K, in J/m²", "methods_and_checks": ["Single points, in VASP unless another code is named, on r²SCAN+rVV10 structures that the learned potential PET-MAD searched, at 0 K with static nuclei. One-shot HSE06 is HSE06's energy and levels on r²SCAN+rVV10's orbitals, without self-consistency. r²SCAN+rVV10's adsorption energies of water, with no vibrations, against 10 heats measured on oxides' powders: 39% off on average (our mark is 25%), and 10 are too large in size; the changes between them are 59% off (mark 50%), and 26 of 33 go the right way. This missed our marks. r²SCAN+rVV10's adsorption energies of water and ammonia, with no vibrations, against 6 from thermal desorption off single faces of TiO2 and MgO: 24% off on average (our mark is 25%), and 5 are too large in size; the changes between them are 40% off (mark 50%), and 6 of 6 go the right way. This met our marks. r²SCAN+rVV10's surface energies with water, against 7 measured on powders: 62% off on average (our mark is 25%), and 0 are too large in size; the changes between them are 92% off (mark 50%), and 13 of 17 go the right way. This missed our marks. A search with twice the effort, from another seed, found a lower form, by over 0.02 J/m², in 3 of 34 films with an ending or moved ions that keep their phase. The largest gain was 0.09 J/m², or 8% of their mean surface energy. The records give the forms so found, but a film with no such start may have missed as much."], "members": [{"member": "HfO2", "note": "The bare film that its change counts from is only metastable, 0.37 J/m² over one that has left the phase, in r²SCAN+rVV10. Some of its molecules are on no cation, and its levels depend on how those are turned, so they aren't compared.", "r²SCAN+rVV10": -1.001, "r²SCAN": -0.905, "PBEsol": -1.063, "LDA": -1.813, "one-shot HSE06": -0.628, "HSE06": -0.643}, {"member": "ZrO2", "note": "The bare film that its change counts from is only metastable, 0.33 J/m² over one that has left the phase, in r²SCAN+rVV10. Some of its molecules are on no cation, and its levels depend on how those are turned, so they aren't compared.", "r²SCAN+rVV10": -0.992, "r²SCAN": -0.894, "PBEsol": -1.045, "LDA": -1.765, "one-shot HSE06": -0.63, "HSE06": -0.644}, {"member": "Hf0.5Zr0.5O2", "note": "The bare film that its change counts from is only metastable, 0.36 J/m² over one that has left the phase, in r²SCAN+rVV10. Some of its molecules are on no cation, and its levels depend on how those are turned, so they aren't compared.", "r²SCAN+rVV10": -0.998, "r²SCAN": -0.901, "PBEsol": -1.056, "LDA": -1.79, "one-shot HSE06": -0.632, "HSE06": -0.646}], "agreement": {"margin": 0.02, "all methods": {"on_each_member's_sign": {"agree": 3, "disagree": 0}, "on_each_pair's_order": {"agree": 0, "disagree": 0, "too_close_to_tell": 3}}, "r²SCAN against r²SCAN+rVV10": {"on_each_member's_sign": {"agree": 3, "disagree": 0}, "on_each_pair's_order": {"agree": 0, "disagree": 0, "too_close_to_tell": 3}, "mean_difference": 0.097, "mean_absolute_difference_as_percent_of_the_mean_size": 9.7, "mean_absolute_difference_in_changes_between_members_as_percent_of_their_mean_size": null}, "PBEsol against r²SCAN+rVV10": {"on_each_member's_sign": {"agree": 3, "disagree": 0}, "on_each_pair's_order": {"agree": 0, "disagree": 0, "too_close_to_tell": 3}, "mean_difference": -0.0577, "mean_absolute_difference_as_percent_of_the_mean_size": 5.8, "mean_absolute_difference_in_changes_between_members_as_percent_of_their_mean_size": null}, "LDA against r²SCAN+rVV10": {"on_each_member's_sign": {"agree": 3, "disagree": 0}, "on_each_pair's_order": {"agree": 0, "disagree": 0, "too_close_to_tell": 3}, "mean_difference": -0.792, "mean_absolute_difference_as_percent_of_the_mean_size": 79.5, "mean_absolute_difference_in_changes_between_members_as_percent_of_their_mean_size": null}, "one-shot HSE06 against r²SCAN+rVV10": {"on_each_member's_sign": {"agree": 3, "disagree": 0}, "on_each_pair's_order": {"agree": 0, "disagree": 0, "too_close_to_tell": 3}, "mean_difference": 0.367, "mean_absolute_difference_as_percent_of_the_mean_size": 36.8, "mean_absolute_difference_in_changes_between_members_as_percent_of_their_mean_size": null}, "HSE06 against r²SCAN+rVV10": {"on_each_member's_sign": {"agree": 3, "disagree": 0}, "on_each_pair's_order": {"agree": 0, "disagree": 0, "too_close_to_tell": 3}, "mean_difference": 0.353, "mean_absolute_difference_as_percent_of_the_mean_size": 35.4, "mean_absolute_difference_in_changes_between_members_as_percent_of_their_mean_size": null}}}, {"quantity": "the film's energy over the compound's usual crystal, against free H2O at 0 K, in meV per cation", "methods_and_checks": ["Single points, in VASP unless another code is named, on r²SCAN+rVV10 structures that the learned potential PET-MAD searched, at 0 K with static nuclei. One-shot HSE06 is HSE06's energy and levels on r²SCAN+rVV10's orbitals, without self-consistency. r²SCAN+rVV10's adsorption energies of water, with no vibrations, against 10 heats measured on oxides' powders: 39% off on average (our mark is 25%), and 10 are too large in size; the changes between them are 59% off (mark 50%), and 26 of 33 go the right way. This missed our marks. r²SCAN+rVV10's adsorption energies of water and ammonia, with no vibrations, against 6 from thermal desorption off single faces of TiO2 and MgO: 24% off on average (our mark is 25%), and 5 are too large in size; the changes between them are 40% off (mark 50%), and 6 of 6 go the right way. This met our marks. r²SCAN+rVV10's surface energies with water, against 7 measured on powders: 62% off on average (our mark is 25%), and 0 are too large in size; the changes between them are 92% off (mark 50%), and 13 of 17 go the right way. This missed our marks. A search with twice the effort, from another seed, found a lower form, by over 0.02 J/m², in 3 of 34 films with an ending or moved ions that keep their phase. The largest gain was 0.09 J/m², or 8% of their mean surface energy. The records give the forms so found, but a film with no such start may have missed as much."], "members": [{"member": "HfO2", "note": "The bare film that its change counts from is only metastable, 0.37 J/m² over one that has left the phase, in r²SCAN+rVV10. Some of its molecules are on no cation, and its levels depend on how those are turned, so they aren't compared.", "r²SCAN+rVV10": -249.8, "r²SCAN": -203.4, "PBEsol": -248.5, "LDA": -466.9, "one-shot HSE06": -114.9, "HSE06": -118.1}, {"member": "ZrO2", "note": "The bare film that its change counts from is only metastable, 0.33 J/m² over one that has left the phase, in r²SCAN+rVV10. Some of its molecules are on no cation, and its levels depend on how those are turned, so they aren't compared.", "r²SCAN+rVV10": -255.0, "r²SCAN": -209.2, "PBEsol": -250.0, "LDA": -465.0, "one-shot HSE06": -121.0, "HSE06": -124.1}, {"member": "Hf0.5Zr0.5O2", "note": "The bare film that its change counts from is only metastable, 0.36 J/m² over one that has left the phase, in r²SCAN+rVV10. Some of its molecules are on no cation, and its levels depend on how those are turned, so they aren't compared.", "r²SCAN+rVV10": -253.7, "r²SCAN": -207.7, "PBEsol": -250.4, "LDA": -467.1, "one-shot HSE06": -119.6, "HSE06": -122.8}], "agreement": {"margin": 3.0, "all methods": {"on_each_member's_sign": {"agree": 3, "disagree": 0}, "on_each_pair's_order": {"agree": 0, "disagree": 0, "too_close_to_tell": 3}}, "r²SCAN against r²SCAN+rVV10": {"on_each_member's_sign": {"agree": 3, "disagree": 0}, "on_each_pair's_order": {"agree": 2, "disagree": 0, "too_close_to_tell": 1}, "mean_difference": 46.1, "mean_absolute_difference_as_percent_of_the_mean_size": 18.2, "mean_absolute_difference_in_changes_between_members_as_percent_of_their_mean_size": 11.5}, "PBEsol against r²SCAN+rVV10": {"on_each_member's_sign": {"agree": 3, "disagree": 0}, "on_each_pair's_order": {"agree": 0, "disagree": 0, "too_close_to_tell": 3}, "mean_difference": 3.2, "mean_absolute_difference_as_percent_of_the_mean_size": 1.3, "mean_absolute_difference_in_changes_between_members_as_percent_of_their_mean_size": 71.2}, "LDA against r²SCAN+rVV10": {"on_each_member's_sign": {"agree": 3, "disagree": 0}, "on_each_pair's_order": {"agree": 0, "disagree": 0, "too_close_to_tell": 3}, "mean_difference": -214.0, "mean_absolute_difference_as_percent_of_the_mean_size": 84.4, "mean_absolute_difference_in_changes_between_members_as_percent_of_their_mean_size": 136.5}, "one-shot HSE06 against r²SCAN+rVV10": {"on_each_member's_sign": {"agree": 3, "disagree": 0}, "on_each_pair's_order": {"agree": 2, "disagree": 0, "too_close_to_tell": 1}, "mean_difference": 134.0, "mean_absolute_difference_as_percent_of_the_mean_size": 53.1, "mean_absolute_difference_in_changes_between_members_as_percent_of_their_mean_size": 17.3}, "HSE06 against r²SCAN+rVV10": {"on_each_member's_sign": {"agree": 3, "disagree": 0}, "on_each_pair's_order": {"agree": 2, "disagree": 0, "too_close_to_tell": 1}, "mean_difference": 131.0, "mean_absolute_difference_as_percent_of_the_mean_size": 51.9, "mean_absolute_difference_in_changes_between_members_as_percent_of_their_mean_size": 15.4}}}, {"quantity": "the energy of the change from the bare film, against free H2O at 0 K, in eV for each (H2O taken up)", "methods_and_checks": ["Single points, in VASP unless another code is named, on r²SCAN+rVV10 structures that the learned potential PET-MAD searched, at 0 K with static nuclei. One-shot HSE06 is HSE06's energy and levels on r²SCAN+rVV10's orbitals, without self-consistency. r²SCAN+rVV10's adsorption energies of water, with no vibrations, against 10 heats measured on oxides' powders: 39% off on average (our mark is 25%), and 10 are too large in size; the changes between them are 59% off (mark 50%), and 26 of 33 go the right way. This missed our marks. r²SCAN+rVV10's adsorption energies of water and ammonia, with no vibrations, against 6 from thermal desorption off single faces of TiO2 and MgO: 24% off on average (our mark is 25%), and 5 are too large in size; the changes between them are 40% off (mark 50%), and 6 of 6 go the right way. This met our marks. r²SCAN+rVV10's surface energies with water, against 7 measured on powders: 62% off on average (our mark is 25%), and 0 are too large in size; the changes between them are 92% off (mark 50%), and 13 of 17 go the right way. This missed our marks. A search with twice the effort, from another seed, found a lower form, by over 0.02 J/m², in 3 of 34 films with an ending or moved ions that keep their phase. The largest gain was 0.09 J/m², or 8% of their mean surface energy. The records give the forms so found, but a film with no such start may have missed as much."], "members": [{"member": "HfO2", "note": "The bare film that its change counts from is only metastable, 0.37 J/m² over one that has left the phase, in r²SCAN+rVV10. Some of its molecules are on no cation, and its levels depend on how those are turned, so they aren't compared.", "r²SCAN+rVV10": -1.383, "r²SCAN": -1.238, "PBEsol": -1.236, "LDA": -1.633, "one-shot HSE06": -1.061, "HSE06": -1.064}, {"member": "ZrO2", "note": "The bare film that its change counts from is only metastable, 0.33 J/m² over one that has left the phase, in r²SCAN+rVV10. Some of its molecules are on no cation, and its levels depend on how those are turned, so they aren't compared.", "r²SCAN+rVV10": -1.298, "r²SCAN": -1.158, "PBEsol": -1.157, "LDA": -1.551, "one-shot HSE06": -0.996, "HSE06": -1.0}, {"member": "Hf0.5Zr0.5O2", "note": "The bare film that its change counts from is only metastable, 0.36 J/m² over one that has left the phase, in r²SCAN+rVV10. Some of its molecules are on no cation, and its levels depend on how those are turned, so they aren't compared.", "r²SCAN+rVV10": -1.338, "r²SCAN": -1.195, "PBEsol": -1.194, "LDA": -1.59, "one-shot HSE06": -1.026, "HSE06": -1.03}], "agreement": {"margin": 0.03, "all methods": {"on_each_member's_sign": {"agree": 3, "disagree": 0}, "on_each_pair's_order": {"agree": 2, "disagree": 0, "too_close_to_tell": 1}}, "r²SCAN against r²SCAN+rVV10": {"on_each_member's_sign": {"agree": 3, "disagree": 0}, "on_each_pair's_order": {"agree": 3, "disagree": 0}, "mean_difference": 0.143, "mean_absolute_difference_as_percent_of_the_mean_size": 10.6, "mean_absolute_difference_in_changes_between_members_as_percent_of_their_mean_size": 5.9}, "PBEsol against r²SCAN+rVV10": {"on_each_member's_sign": {"agree": 3, "disagree": 0}, "on_each_pair's_order": {"agree": 3, "disagree": 0}, "mean_difference": 0.144, "mean_absolute_difference_as_percent_of_the_mean_size": 10.7, "mean_absolute_difference_in_changes_between_members_as_percent_of_their_mean_size": 7.1}, "LDA against r²SCAN+rVV10": {"on_each_member's_sign": {"agree": 3, "disagree": 0}, "on_each_pair's_order": {"agree": 3, "disagree": 0}, "mean_difference": -0.252, "mean_absolute_difference_as_percent_of_the_mean_size": 18.8, "mean_absolute_difference_in_changes_between_members_as_percent_of_their_mean_size": 3.5}, "one-shot HSE06 against r²SCAN+rVV10": {"on_each_member's_sign": {"agree": 3, "disagree": 0}, "on_each_pair's_order": {"agree": 2, "disagree": 0, "too_close_to_tell": 1}, "mean_difference": 0.312, "mean_absolute_difference_as_percent_of_the_mean_size": 23.3, "mean_absolute_difference_in_changes_between_members_as_percent_of_their_mean_size": 23.5}, "HSE06 against r²SCAN+rVV10": {"on_each_member's_sign": {"agree": 3, "disagree": 0}, "on_each_pair's_order": {"agree": 2, "disagree": 0, "too_close_to_tell": 1}, "mean_difference": 0.308, "mean_absolute_difference_as_percent_of_the_mean_size": 23.0, "mean_absolute_difference_in_changes_between_members_as_percent_of_their_mean_size": 24.7}}}, {"quantity": "the mean surface stress, in N/m", "methods_and_checks": ["Single points, in VASP unless another code is named, on r²SCAN+rVV10 structures that the learned potential PET-MAD searched, at 0 K with static nuclei. One-shot HSE06 is HSE06's energy and levels on r²SCAN+rVV10's orbitals, without self-consistency. It hasn't been checked against measurements. A search with twice the effort, from another seed, found a lower form, by over 0.02 J/m², in 3 of 34 films with an ending or moved ions that keep their phase. The largest gain was 0.09 J/m², or 8% of their mean surface energy. The records give the forms so found, but a film with no such start may have missed as much."], "members": [{"member": "HfO2", "note": "The bare film that its change counts from is only metastable, 0.37 J/m² over one that has left the phase, in r²SCAN+rVV10. Some of its molecules are on no cation, and its levels depend on how those are turned, so they aren't compared.", "r²SCAN+rVV10": -2.63}, {"member": "ZrO2", "note": "The bare film that its change counts from is only metastable, 0.33 J/m² over one that has left the phase, in r²SCAN+rVV10. Some of its molecules are on no cation, and its levels depend on how those are turned, so they aren't compared.", "r²SCAN+rVV10": -2.27}, {"member": "Hf0.5Zr0.5O2", "note": "The bare film that its change counts from is only metastable, 0.36 J/m² over one that has left the phase, in r²SCAN+rVV10. Some of its molecules are on no cation, and its levels depend on how those are turned, so they aren't compared.", "r²SCAN+rVV10": -2.46}]}]}